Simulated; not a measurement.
{"formula": "RbInSnCl6", "space_group": "P312", "property": "effective masses", "method": {"name": "r²SCAN+rVV10 without spin–orbit coupling or phonons, as the bare bands' conductivity masses, averaged over each edge's carriers at 300 K", "program": "The DFT code and BoltzTraP2 26.3.1", "known_error": "We have no test on bands as narrow as its holes', whose masses depend strongly on the functional, and whose real carriers often hop as small polarons, while in our tests the electrons' masses of 12 semiconductors were 8% off HSE06's."}, "notes": ["A carrier's mass is the harmonic mean over directions.", "The distance to the next band is the least at one k-point, among the states within 0.1 eV of the edge.", "Coordinates of k are in the reciprocal axes of the conventional cell.", "The remaining notes are on the crystal's structure and ground state.", "The gap of a halide in r²SCAN+rVV10 is typically 25 to 35% too narrow, by our tests."], "values": {"electron_mass_mₑ": 1.1, "electron_masses_by_direction_mₑ": {"in the ab plane": 1.2, "along c": 0.96}, "electron_density_of_states_mass_mₑ": 1.1, "effective_density_of_conduction_states_at_300_K_per_cm3": 2.8e+19, "conduction_bottom_at": "Γ", "distance_to_the_next_conduction_band_eV": 0.85, "hole_mass_mₑ": 9.7, "hole_masses_by_direction_mₑ": {"in the ab plane": 9.6, "along c": 9.9}, "hole_density_of_states_mass_mₑ": 9.9, "effective_density_of_valence_states_at_300_K_per_cm3": 7.8e+20, "valence_top_at": "near k = (0.67, −0.33, 0.24)", "distance_to_the_next_valence_band_eV": 1.46}, "structure": {"cell": {"a": 7.076, "c": 6.732}, "sites": [["Rb", "1a", 0, 0, 0], ["In", "1d", "1/3", "2/3", 0.5], ["Sn", "1f", "2/3", "1/3", 0.5], ["Cl", "6l", 0.0329, 0.387, 0.2802]], "relaxed_in": "r²SCAN+rVV10", "starting_structure": "a calculated one from the Alexandria database"}, "ground_state": {"method": "r²SCAN+rVV10", "program": "dft", "energy_above_hull_meV_per_atom": 50, "magnetic_order": "none"}, "run_times": {"this_property": ["r²SCAN+rVV10 single point with band energies, 3 runs (9 atoms, 4×4×4 k-mesh): from 12 s (bands at 1 k-point) to 27 s (bands at 26 k-points) on 4 vCPUs (Intel Xeon), summing to 61 s.", "r²SCAN+rVV10 single point with band energies, 3 runs (9 atoms, 4×4×4 k-mesh): from 9 s to 19 s (both of those: bands at 320 k-points) on 16 vCPUs, summing to 42 s.", "BoltzTraP2, band interpolation and Boltzmann transport (9 atoms, 2 bands, 180 irreducible k-points): 3 s on 4 vCPUs (AMD EPYC).", "Together these used 15 vCPU-minutes."]}}